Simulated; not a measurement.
{"formula": "Hf4Co2In3Ga2", "space_group": "P2/m", "property": "orbital make-up of the electronic states", "method": {"name": "r²SCAN, with Löwdin's projections of the states", "program": "our DFT code", "known_error": "In our tests on 61 crystals, our DFT code and VASP agreed within 0.05 eV on a centre and 1 point on a share nine times in ten, but another choice of orbitals often changes a share by 10 to 60% of itself, and typically moves a centre by 0.1 eV, or by 0.3 for an early metal's d and 0.7 for a metal's p."}, "notes": ["Our DFT code projects the states on free atoms' orbitals, made orthogonal by Löwdin's method, and our own script averages over energy, so counts and shares are approximate.", "A shell's centre is the mean energy of the middle 80% of its filled states, over all its element's atoms, and its marks are the means around their 10% and 90% points. Its count includes its share of the bonds, so a formally empty shell has one too.", "Energies are from the Fermi level, and states are counted down to −12 eV, or −17 for Hf 5d, In 5s, In 5p, Ga 4s and Ga 4p. A shell may have gaps between its marks, so its centre is a mean and needn't be a level. Weight in a distant band can pull a mark far out, and the centre too.", "Densities of states are of both spins, and are converged to about 5%, except beside narrow peaks and in dips. Those at the Fermi level are averaged over about 0.1 eV, so beside a steep edge they take in its tail.", "The rest of the states lies in shells that aren't named, such as most elements' outer s, or in no orbital, as between the atoms. Most metals' empty p shells aren't projected on, so their neighbours' counts and shares take in part of that weight.", "These states are calculated without spin–orbit coupling, which would split Hf 5d and In 5p.", "The remaining notes are on the crystal's structure and ground state.", "r²SCAN puts the magnetic metals Cr, Fe and Co too low in energy beside many of their compounds, so one that has been made can seem unstable, most of all where that element is among its competing phases.", "r²SCAN can give a metal moments that are too large, or that the real one lacks, and can choose the wrong order."], "values": {"filled_shells": {"Hf 5d": {"electrons_per_atom": 3.1, "centre_eV": -2.44, "lower_mark_eV": -5.6, "upper_mark_eV": -0.5}, "Co 3d": {"electrons_per_atom": 7.8, "centre_eV": -2.26, "lower_mark_eV": -3.6, "upper_mark_eV": -1.0}, "In 5s": {"electrons_per_atom": 1.0, "centre_eV": -6.04, "lower_mark_eV": -9.0, "upper_mark_eV": -2.2}, "In 5p": {"electrons_per_atom": 2.2, "centre_eV": -3.22, "lower_mark_eV": -7.5, "upper_mark_eV": -0.7}, "Ga 4s": {"electrons_per_atom": 1.1, "centre_eV": -6.79, "lower_mark_eV": -9.1, "upper_mark_eV": -2.9}, "Ga 4p": {"electrons_per_atom": 2.3, "centre_eV": -3.03, "lower_mark_eV": -7.0, "upper_mark_eV": -0.7}}, "states_at_the_fermi_level_per_eV_per_atom": 0.32, "mean_states_per_eV_per_atom_in_ranges_from_the_fermi_level": {"−1.5 to 0 eV": 0.64, "−0.3 to 0 eV": 0.44, "0 to 0.3 eV": 0.29, "0 to 1.5 eV": 0.49}, "shares_at_the_fermi_level_percent": {"Hf 5d": 49, "Co 3d": 17, "In 5p": 15, "Ga 4p": 11, "In 5s": 2, "Ga 4s": 1, "the rest": 5}, "states_at_the_fermi_level_per_eV_per_atom_of_its_element": {"Hf 5d": 0.43, "Co 3d": 0.29, "In 5s": 0.018, "In 5p": 0.18, "Ga 4s": 0.016, "Ga 4p": 0.19}}, "structure": {"cell": {"a": 7.337, "b": 3.194, "c": 8.757, "beta": 92.41}, "sites": [["Hf", "2m", 0.2993, 0, 0.5722], ["Hf", "2m", 0.332, 0, 0.1366], ["Co", "2n", 0.4282, 0.5, 0.3605], ["In", "1b", 0, 0.5, 0], ["In", "2n", 0.0494, 0.5, 0.332], ["Ga", "2n", 0.3451, 0.5, 0.8563]], "relaxed_in": "r²SCAN", "starting_structure": "a calculated one, made by putting other elements into a structure from the Materials Project or the Crystallography Open Database and relaxing it with the learned potential PET-OMat"}, "ground_state": {"method": "r²SCAN", "program": "our DFT code", "energy_above_hull_meV_per_atom": 33, "magnetic_order": "antiferromagnetic"}, "notes_on_the_results": {"notes": ["Within 1.5 eV of the Fermi level the density of states, per eV and atom and averaged over about 0.1 eV, is highest (1.10) at the lower end of that range. Within 1.5 eV of the Fermi level it is lowest (0.29) at +0.20 eV."]}, "run_times": {"this_property": ["Our DFT code, r²SCAN single point with density of states (22 atoms, 132 k-points, 756-point k-mesh for the density of states, spin-polarised): 5.4 min on 16 vCPUs (AMD EPYC)."]}}